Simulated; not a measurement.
{"formula": "HfNbGe2Sb2", "space_group": "P4mm", "property": "electric field gradients and quadrupole couplings", "method": {"name": "r²SCAN", "program": "dft", "known_error": "In our tests on 74 crystals, 83 quadrupole couplings of various elements lay typically 10% from the measured ones, and within 25% four times in five, though small ones can be far off."}, "notes": ["The gradients are for atoms at rest. Vzz is the tensor's principal value of largest size. A coupling is the size of eQVzz/h, for the isotope's tabulated quadrupole moment Q (Stone, IAEA, INDC(NDS)-0833, 2021). A site's number counts its element's sites in the structure's order.", "Spin–orbit coupling is left out, which can move the gradients at and beside Hf and Sb. In our tests it moved some heavy elements' by next to nothing, and Bi's in Bi₂Se₃ by over half."], "caution": "Some of these results are doubtful; see the notes after them.", "values": {"sites": {"Hf": {"Vzz_1e21_V_per_m2": -7.97, "asymmetry": 0.0, "isotope": "177Hf", "quadrupole_coupling_size_MHz": 650, "highest_NQR_line_MHz": 139}, "Nb": {"Vzz_1e21_V_per_m2": -5.94, "asymmetry": 0.0, "isotope": "93Nb", "quadrupole_coupling_size_MHz": 45.9, "highest_NQR_line_MHz": 7.65}, "Ge": {"Vzz_1e21_V_per_m2": -14.9, "asymmetry": 0.07, "isotope": "73Ge", "quadrupole_coupling_size_MHz": 70.5, "highest_NQR_line_MHz": 11.8}, "Sb1": {"Vzz_1e21_V_per_m2": -0.91, "asymmetry": 0.0, "Vzz_axis": "along c (towards a neighbouring Hf)", "isotope": "121Sb", "quadrupole_coupling_size_MHz": 12.0, "highest_NQR_line_MHz": 3.59}, "Sb2": {"Vzz_1e21_V_per_m2": 12.2, "asymmetry": 0.0, "Vzz_axis": "along c (towards a neighbouring Nb)", "isotope": "121Sb", "quadrupole_coupling_size_MHz": 160, "highest_NQR_line_MHz": 48.1}}}, "structure": {"cell": {"a": 3.766, "c": 8.42}, "sites": [["Hf", "1a", 0, 0, 0], ["Nb", "1b", 0.5, 0.5, 0.4943], ["Ge", "2c", 0.5, 0, 0.2528], ["Sb", "1a", 0, 0, 0.6312], ["Sb", "1b", 0.5, 0.5, 0.8553]], "relaxed_in": "r²SCAN", "starting_structure": "a calculated one from the Open Quantum Materials Database"}, "ground_state": {"method": "r²SCAN", "program": "dft", "energy_above_hull_meV_per_atom": 1, "magnetic_order": "none"}, "notes_on_the_results": {"notes": ["At Sb1, a coarser mesh of k-points changes the gradient by 5%.", "By Löwdin's projections, Sb1's p orbital along the axis of Vzz holds 1.12 electrons, and the two across it 1.11 each on average; Sb2's p orbital along the axis of Vzz holds 1.10 electrons, and the two across it 1.18 each on average. These counts move charge from anions to cations, so they compare only between sites with like neighbours, and to about 0.03 electron. In our tests an imbalance of under 0.2 electron followed the gradient poorly.", "At Hf, Nb and Ge, a coarser mesh of k-points may change the gradient by up to a quarter, or by 0.04 × 10²¹ V/m² where it is small."]}, "run_times": {"this_property": ["r²SCAN single point with electric field gradients (6 atoms, 3,388 k-points): 19 s on 16 vCPUs (AMD EPYC).", "r²SCAN single point with electric field gradients (6 atoms, 1,568 k-points): 34 s on 4 vCPUs (AMD EPYC).", "r²SCAN single point (6 atoms, 726 k-points): 27 s on 4 vCPUs (AMD EPYC).", "Together these used 9.1 vCPU-minutes."]}}